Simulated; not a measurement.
{"material": "amorphous As₂₂Te₄₉S₂₉", "nominal_atomic_percent": {"As": 22.0, "S": 29.0, "Te": 49.0}, "how_its_cells_were_made": "A learned potential (a NEP) cooled 6 melts of about 100 atoms (starting temperature 1200 K) at 0.7 K/ps, under 0.3 GPa, and another, PET-MAD, annealed them. VASP, in r²SCAN+rVV10 without spin, then relaxed each glass's atoms and volume at 0 K. The melts were cooled under a load, which was chosen to bring six trial glasses near their measured densities. So fast a quench leaves more disorder than a real glass has, and the composition may really crystallise or unmix.", "cell": "Number 4 of 6. One cell's values scatter about the glass's.", "atoms_in_the_cell": {"As": 22, "S": 29, "Te": 49}, "structure": {"method": "A learned potential's quench, last relaxed in r²SCAN+rVV10 by our DFT code.", "cubic_cell_side_angstrom": 14.504, "positions_angstrom": {"As": [[3.34, 4.11, 6.87], [14.13, 11.73, 8.7], [3.39, 13.74, 0.9], [12.39, 3.15, 11.05], [10.09, 9.96, 9.04], [12.51, 3.44, 6.6], [7.46, 7.21, 14.08], [6.19, 2.27, 3.78], [5.09, 0.32, 12.99], [2.44, 6.38, 14.0], [10.35, 1.38, 12.83], [14.11, 9.13, 2.78], [10.96, 0.05, 5.44], [0.4, 2.78, 8.42], [0.06, 3.97, 3.89], [0.88, 7.02, 2.53], [14.05, 12.72, 5.19], [11.98, 0.22, 9.47], [2.28, 0.77, 10.7], [2.97, 12.63, 8.62], [3.9, 0.74, 6.26], [2.51, 11.35, 3.56]], "S": [[0.99, 13.72, 8.56], [9.45, 6.07, 13.87], [0.3, 2.83, 1.93], [12.95, 14.25, 6.48], [8.98, 3.1, 12.42], [3.79, 3.82, 3.44], [0.37, 6.81, 0.31], [13.55, 5.95, 3.31], [3.76, 13.0, 6.51], [4.11, 14.18, 9.87], [12.28, 12.46, 9.79], [12.62, 2.88, 4.4], [6.79, 6.37, 12.06], [0.66, 10.8, 10.54], [0.77, 14.17, 3.85], [9.96, 0.15, 10.45], [1.07, 4.51, 7.07], [6.14, 5.86, 0.84], [4.28, 12.35, 2.39], [4.9, 0.47, 4.24], [5.16, 0.69, 0.74], [3.24, 1.62, 12.64], [8.8, 0.02, 13.81], [5.72, 3.52, 10.46], [2.44, 2.72, 9.48], [3.39, 9.38, 4.07], [13.66, 4.34, 9.58], [4.17, 12.77, 13.41], [13.45, 1.12, 11.06]], "Te": [[1.1, 12.43, 12.24], [0.68, 9.26, 5.18], [3.11, 7.82, 7.31], [12.15, 12.04, 3.47], [7.12, 10.58, 3.85], [7.91, 6.48, 4.24], [10.32, 2.04, 7.25], [7.16, 11.59, 1.31], [8.38, 0.78, 3.28], [9.41, 8.39, 2.68], [9.67, 12.72, 6.8], [12.32, 8.22, 11.74], [9.91, 4.67, 4.15], [6.56, 3.45, 6.15], [0.86, 7.41, 10.41], [4.8, 9.53, 0.08], [12.41, 9.5, 5.87], [2.5, 3.81, 1.46], [11.21, 5.79, 6.67], [11.25, 2.82, 0.65], [13.95, 14.44, 0.39], [9.29, 12.39, 12.78], [2.54, 8.8, 12.86], [9.7, 10.71, 0.46], [7.34, 13.01, 5.34], [9.2, 8.57, 6.96], [9.63, 8.33, 11.04], [6.35, 10.21, 11.7], [11.81, 14.44, 2.09], [1.41, 5.13, 11.83], [12.88, 12.65, 12.97], [7.33, 11.41, 9.42], [1.44, 1.36, 5.38], [7.16, 7.12, 8.18], [4.88, 7.71, 2.13], [5.59, 9.52, 7.8], [7.2, 1.15, 7.42], [3.54, 5.95, 4.99], [12.71, 9.9, 13.93], [10.98, 6.77, 1.14], [13.43, 4.29, 13.19], [1.14, 10.68, 1.38], [5.45, 4.41, 12.68], [8.73, 3.23, 1.72], [4.18, 5.76, 8.83], [4.1, 9.02, 10.41], [12.73, 8.94, 8.6], [9.47, 4.69, 8.63], [7.94, 2.25, 10.31]]}}, "density": {"method": "The volume that VASP's r²SCAN+rVV10 gave after the learned potential's quench.", "known_error": "It was about 4% under the measured density in 32 chalcogenide glasses and films.", "g_per_cm3": 4.81}, "thermal_conductivity": {"method": "Calculated by the harmonic theory of Allen and Feldman, in r²SCAN+rVV10 without spin, by our plane-wave PAW DFT code. That relaxed the cell's atoms again at its volume, to 0.003 eV/Å, and found its force constants by perturbation theory, at 300 eV and Γ. They were interpolated to 4×4×4 wavevectors. The long-ranged forces of the Born charges are left out in this cell, where the filled and empty levels at that k-point, which may be a defect's, lie within 0.5 eV, and the levels there are smeared by 0.05 eV. A mode's diffusivity sums its couplings to the others by the heat flux, and we gave that sum's delta function a Gaussian's standard deviation of 0.36 meV, which is four spacings of the lower half of the modes. The modes have Bose–Einstein statistics, and the structure is frozen at every temperature. Anharmonicity, the long free paths of sound waves, any electrons' heat and a film's interfaces are left out.", "known_error": "It usually reads low, and it failed its check on changes. For about 35 chalcogenide glasses and films at room temperature, it gave a median of about 0.75 of the measured value, and 0.6 to 1.15 for eight in ten. Most bulk selenides read about 0.7, as did Ge₂Sb₂Te₅, the best-measured film, while one laboratory's films and two Te-rich glasses mostly read high. It followed the changes among bulk Ge–Ga–Se glasses, but among like tellurides it did worse than assuming none. Other temperatures are unchecked, and many such glasses soften or crystallise below 600 K.", "at_300_k_w_per_m_k": 0.152, "along_x_y_and_z_at_300_k_w_per_m_k": [0.156, 0.138, 0.162], "by_temperature_w_per_m_k": {"100 K": 0.14, "150 K": 0.147, "200 K": 0.15, "250 K": 0.151, "300 K": 0.152, "400 K": 0.153, "500 K": 0.153, "600 K": 0.153}}, "run_times": ["r²SCAN+rVV10 relaxation, perturbation theory and Allen–Feldman sums in our DFT code (100 atoms): 946 s on 16 vCPUs (AMD EPYC)."]}